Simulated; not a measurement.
{"formula": "Sr3PdIrO6", "space_group": "C2/c", "property": "surface energy and band edges", "of": {"face": "(1 1 0)", "terminations": ["SrO, with O at 0.49 Å beneath it as cut", "Pd, with O at 0.28 Å beneath it as cut"]}, "method": {"name": "r²SCAN on a slab, with HSE06 for the band edges that are marked so", "program": "dft", "known_error": "Magnets with a gap are untested, and on ten faces of other crystals ionisation energies were on average 0.8 eV too low in r²SCAN and 0.4 eV off in HSE06, and up to 1.7 and 1.1 too low."}, "notes": ["The slab was started in the crystal's magnetic order, and no other was tried at the face.", "The band edges are the crystal's own, and leave out the face's states in the gap, which either side may hold.", "The moments are sizes, for each element's outermost atoms, however deep those lie. Each is within a sphere whose radius is about 0.4 of its atom's shortest bond, so a change in that bond at the face changes the value by that alone.", "The cut breaks 21.8 Sr–O (2.49 to 2.88 Å), 4.4 Pd–O (2.05 Å) and 2.2 Ir–O (2.01 Å) bonds per nm², for the two new faces together.", "The slab's two sides differ, so its energy and stress are their means, and any pair of numbers is in the order of the terminations.", "The slab's atoms weren't shaken in DFT, so any distortion that orders the orbitals at the face may have been missed. In our tests with a U on six faces whose ions have a choice of orbitals, shaking lowered two surface energies, by 12 and 23%.", "The slab is bare and stoichiometric. A learned potential (PET-OMat) chose its cut and starting positions, from which r²SCAN relaxed it, with its middle held. A reconstruction may have been missed.", "The remaining notes are on the crystal's structure and ground state.", "The ground state's two gaps alone don't show whether spin–orbit coupling has inverted the bands.", "The magnetic orders were compared without spin–orbit coupling, which is strong on Ir, and can change which is lowest.", "r²SCAN can choose the wrong magnetic order, or give one to a crystal that really has none."], "caution": "Some of these results are doubtful; see the notes after them.", "values": {"mean_surface_energy_J_per_m2": 1.23, "ionisation_energy_eV": [3.49, 3.91], "electron_affinity_eV": [3.18, 3.59], "ionisation_energy_hse06_eV": [4.31, 4.42], "electron_affinity_hse06_eV": [2.73, 2.84], "empty_surface_states_below_conduction_bottom_eV": 0.21, "mean_tensile_surface_stress_averaged_over_directions_N_per_m": 1.0, "outer_atoms_move_out_from_slab_middle_A": [{"O": 0.51, "Sr": -0.23}, {"Pd": -0.73}], "moment_within_spheres_of_topmost_atoms_μB": [{"Ir": 0.35}, {"Ir": 0.78}], "their_moment_within_spheres_in_the_crystal_μB": [{"Ir": 0.45}, {"Ir": 0.45}]}, "structure": {"cell": {"a": 9.442, "b": 9.793, "c": 6.757, "beta": 90.35}, "sites": [["Sr", "4e", 0, 0.5978, 0.25], ["Sr", "8f", 0.1843, 0.0763, 0.6249], ["Pd", "4e", 0, 0.1804, 0.25], ["Ir", "4c", 0.25, 0.25, 0], ["O", "8f", 0.0564, 0.1652, 0.9584], ["O", "8f", 0.153, 0.4269, 0.0658], ["O", "8f", 0.2163, 0.1801, 0.2812]], "relaxed_in": "r²SCAN", "starting_structure": "a guess, made by putting other elements into another crystal's structure, and relaxing or resizing it with learned potentials", "slab": {"atoms": 66, "thickness_A": 20.4, "surface_cell": {"a": 6.76, "b": 6.8, "gamma": 89.8}}}, "ground_state": {"method": "r²SCAN", "program": "dft", "energy_above_hull_meV_per_atom": 7, "magnetic_order": "antiferromagnetic"}, "notes_on_the_results": {"notes": ["Relaxing forms new Pd–O bonds of 2.01 Å in place of severed ones.", "It moves Pd atoms by up to 1.1 Å, so the values are of a face that has rearranged, and may no longer end as it was cut.", "The values leave out spin–orbit coupling, which takes the crystal's gap from 0.32 to 0.27 eV, and can move both band edges. If it inverts the bands, the real face may have states that cross the gap.", "Another cut of this face gives 1.25 J/m², as the mean of its two sides.", "The remaining notes are on the crystal's structure and ground state.", "Without a U, the gap in r²SCAN of a compound with moments on an open d shell can be several times too narrow."]}, "run_times": {"this_property": ["The learned potential PET-OMat, first guess at the structure, which DFT may not use (22 atoms): 10 s on 4 vCPUs (AMD EPYC).", "The learned potential PET-OMat, screening and relaxations of candidate slabs, 3 runs (at most 96 atoms): from 73 s (1 face) to 8.5 min (15 faces) on 16 vCPUs (Intel Xeon), summing to 13 min.", "r²SCAN relaxation in a fixed cell, 8 runs (spin-polarised, cell with vacuum): from 1.7 min (66 atoms, 12 k-points, 5 steps) to 11 min (110 atoms, 12 k-points, 4 steps) on 16 vCPUs, summing to 39 min.", "r²SCAN single point, 17 runs (spin-polarised): from 22 s (22 atoms, 120 k-points) to 12 min (66 atoms, 25 k-points, cell with vacuum) on 16 vCPUs, summing to 43 min.", "r²SCAN single point with band energies, 6 runs (spin-polarised): from 12 s (22 atoms, 3×3×3 k-mesh, bands at 1 k-point) to 8.2 min (66 atoms, 25 k-points, bands at 20 k-points, cell with vacuum) on 16 vCPUs, summing to 26 min.", "HSE06 single point with band energies (22 atoms, 3×3×3 k-mesh, bands at 1 k-point, spin-polarised): 45 s on 16 vCPUs (AMD EPYC).", "HSE06 single point, 4 runs (spin-polarised, cell with vacuum): from 4.2 min (44 atoms, 9 k-points) to 10 min (66 atoms, 6 k-points) on 16 vCPUs, summing to 27 min.", "Together these used 40 vCPU-hours.", "These runs were for 4 cuts of its faces together."]}}